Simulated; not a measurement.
{"formula": "ReAl6", "space_group": "Cmcm", "property": "Seebeck coefficient against doping and temperature", "of": {"carriers": "holes"}, "method": {"name": "Boltzmann equation at a constant relaxation time, on r²SCAN's bands with spin–orbit coupling", "program": "The DFT code and BoltzTraP2 26.3.1", "known_error": "In our tests on six undoped semimetals at 300 K, it had the wrong sign in four, and missed the measured coefficients by 9 to 177 μV/K. In later tests with the DFT code on ScAs and WSi₂, whose bands overlap by over 1 eV, it had the right signs, and missed their small coefficients by up to 7 μV/K. Our only test on a doped crystal whose bands overlap by over 0.1 eV in r²SCAN was Cu₃SbSe₄, which is really a semiconductor, and there it missed measured coefficients by up to 340 μV/K."}, "notes": ["Each mass is that of one parabolic band with as many holes and the same conductivity or Seebeck coefficient. Those are of the holes alone, and count the undoped crystal's own among them.", "The values without an axis are for grains of all orientations side by side.", "While one sign of carrier conducts, the coefficient depends on how the relaxation time changes with energy, and not on its length. The second set of values has scattering in proportion to the density of states, which in doped crystals missed measurements by more, nearly always falling short, and sometimes had the wrong sign. Among undoped semimetals it had the measured sign in CoSi, NbP, NbAs, TaAs and ScAs, but on r²SCAN's bands not in Fe₂VAl.", "Doping only moves the Fermi level in the static crystal's bands, which is crude at 10²¹ per cm³. Phonon drag and polarons are left out, and whether the crystal can be so doped or so heated isn't calculated."], "caution": "Some of these results are doubtful; see the notes after them.", "values": {"seebeck_coefficient_microvolt_per_K": null}, "structure": {"cell": {"a": 7.592, "b": 6.573, "c": 8.99}, "sites": [["Re", "4c", 0, 0.0425, 0.25], ["Al", "8e", 0.1754, 0, 0], ["Al", "8f", 0, 0.3675, 0.1004], ["Al", "8g", 0.1808, 0.7078, 0.25]], "relaxed_in": "r²SCAN", "starting_structure": "a calculated one from the Materials Project"}, "ground_state": {"method": "r²SCAN", "program": "dft", "energy_above_hull_meV_per_atom": 15, "magnetic_order": "none"}, "notes_on_the_results": {"notes": ["The interpolation misses further points by about 13 meV, which is more than our check allows. So the figures are only a guide, and aren't counted as this crystal's values.", "The undoped crystal's own electrons and holes change the coefficient by 10 μV/K or more up to 10²¹ per cm³ at 300 K, up to 10²¹ at 600 K and up to 10²¹ at 900 K, and the second set's often at heavier doping and lower temperature too. Those values, of which some even have their sign reversed, hang on the overlap, and on giving electrons and holes the same relaxation time.", "The bands have an overlap of 1.58 eV, against an overlap of 1.54 eV without spin–orbit coupling. A narrow gap or an overlap can change much with the method, and these results with it.", "Within 0.3 eV of their top, the valence bands have maxima at a point near k = (0, 0.64, 0.5) (2 valleys) and at the zone-boundary point k = (0.5, 0.5, 0.5) (2 valleys, 0.18 eV lower). Here k is in the reciprocal axes of the conventional cell. Valleys with a barrier of under 15 meV between them count as one.", "BoltzTraP2 interpolated the bands from 787 k-points that symmetry leaves distinct, and misses further points in and around the overlap by about 13 meV.", "If the real crystal has a gap, even HSE06 may leave it too narrow or closed, since the structure was relaxed without one, which can move the bonds that set it.", "The undoped values hang on the overlap, and the coefficient above all on the assumption that electrons and holes have the same relaxation time.", "The highest power factor is sought among the dopings of 10¹⁷ to 10²¹ per cm³ that give the coefficient the carriers' own sign, and leave the Fermi level within 0.5 eV of the overlap. At 300, 600 and 900 K it is still rising at one of those limits. At 300, 600 and 900 K its coefficient is under 100 μV/K in size, so the carriers' own conduction of heat would leave a poor thermoelectric."]}, "run_times": {"this_property": ["r²SCAN+SOC single point with band energies, 4 runs (14 atoms, 256 k-points): from 24 s (bands at 265 k-points) to 78 s (bands at 262 k-points) on 16 vCPUs, summing to 3.1 min.", "BoltzTraP2, band interpolation and Boltzmann transport (14 atoms, 14 bands, 787 irreducible k-points): 25 s on 4 vCPUs (AMD EPYC).", "BoltzTraP2, band interpolation and search for valleys (14 atoms, 14 bands, 787 irreducible k-points): 18 s on 4 vCPUs (AMD EPYC).", "Together these used 52 vCPU-minutes."]}}